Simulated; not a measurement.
{"formula": "ZrMnSi", "space_group": "Pnma", "property": "surface energy and work function", "of": {"face": "(1 0 0)", "termination": "Zr, with Mn at 0.81 Å beneath it as cut"}, "method": {"name": "r²SCAN on a slab", "program": "dft", "known_error": "In our r²SCAN tests on four faces of Fe and Ni, work functions were 0.25 to 1.0 eV too low, and Fe's mean surface energy matched measurement; other magnets' are untested."}, "notes": ["The slab was started in the crystal's magnetic order, and no other was tried at the face.", "The surface stress is rough: in our test on one face of a metal, it went from 0.8 to 1.9 N/m with the mesh and the thickness.", "The moments are sizes, for each element's outermost atoms, however deep those lie. Each is within a sphere whose radius is about 0.4 of its atom's shortest bond, so a change in that bond at the face changes the value by that alone.", "The cut breaks 20.2 Zr–Mn (3.00 to 3.08 Å), 13.5 Zr–Si (2.76 Å), 13.5 Zr–Zr (3.36 to 3.46 Å), 6.7 Mn–Mn (2.88 Å) and 6.7 Mn–Si (2.51 Å) bonds per nm², for the two new faces together.", "The slab is bare and stoichiometric. A learned potential (PET-OMat) chose its cut and starting positions, from which r²SCAN relaxed it. A reconstruction may have been missed, and no other thickness was tried.", "The remaining notes are on the crystal's structure and ground state.", "r²SCAN can give a metal moments that are too large, or that the real one lacks, and can choose the wrong order.", "r²SCAN's large moments on Mn made several metals' volumes over 5% too large in our tests."], "caution": "The crystal's structure or ground state is in some doubt; see the notes after the results.", "values": {"surface_energy_J_per_m2": 2.46, "work_function_eV": 2.89, "tensile_surface_stress_averaged_over_directions_N_per_m": 0.7, "outer_atoms_move_out_from_slab_middle_A": {"Zr": -0.23}, "moment_within_spheres_of_topmost_atoms_μB": {"Mn": 3.7}, "their_moment_within_spheres_in_the_crystal_μB": {"Mn": 3.23}}, "structure": {"cell": {"a": 6.556, "b": 3.859, "c": 7.702}, "sites": [["Zr", "4c", 0.0228, 0.25, 0.1773], ["Mn", "4c", 0.1459, 0.25, 0.5613], ["Si", "4c", 0.2712, 0.25, 0.8741]], "relaxed_in": "r²SCAN", "starting_structure": "a calculated one from the Materials Project", "slab": {"atoms": 24, "thickness_A": 13.1, "surface_cell": {"a": 3.86, "b": 7.7, "gamma": 90.0}}}, "ground_state": {"method": "r²SCAN", "program": "dft", "energy_above_hull_meV_per_atom": 0, "magnetic_order": "antiferromagnetic"}, "notes_on_the_results": {"notes": ["The remaining notes are on the crystal's structure and ground state.", "Only estimates put some other structures of this formula higher, so one may still be lower. They rest partly on a stored DFT result in the DFT code's r²SCAN+rVV10, shifted by a fit to the scale of the DFT code's r²SCAN, and partly on a structure that a learned potential relaxed, and DFT didn't."]}, "run_times": {"this_property": ["The learned potential PET-OMat, first guess at the structure, which DFT may not use (12 atoms): 9 s on 4 vCPUs (Intel Xeon).", "The learned potential PET-OMat, screening and relaxations of candidate slabs, 3 runs (at most 96 atoms): from 39 s (1 face) to 3.0 min (13 faces) on 16 vCPUs, summing to 4.3 min.", "r²SCAN relaxation in a fixed cell, 3 runs (spin-polarised, cell with vacuum): from 2.1 min (24 atoms, 60 k-points, 6 steps) to 6.8 min (36 atoms, 40 k-points, 6 steps) on 16 vCPUs, summing to 11 min.", "r²SCAN single point, 5 runs (spin-polarised): from 43 s (12 atoms, 1,134 k-points) to 5.8 min (36 atoms, 84 k-points, cell with vacuum) on 16 vCPUs, summing to 12 min.", "r²SCAN single point (12 atoms, 1,092 k-points, spin-polarised): 7.1 min on 4 vCPUs (Intel Xeon Platinum 8375C).", "Together these used 7.9 vCPU-hours.", "These runs were for 3 cuts of its faces together."]}}